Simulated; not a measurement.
{"formula": "Pd2InSb", "space_group": "P-6m2", "property": "Bader charges", "method": {"name": "r²SCAN, with Bader's analysis of the density", "program": "our DFT code", "known_error": "In our tests on over 100 crystals, our DFT code's and VASP's mean charges of an element differed by 0.01 e in the median, and by about 0.3 e at most, in perchlorates, where our DFT code's match a calculation with all the electrons."}, "notes": ["A Bader charge is not an oxidation state: in a salt it's usually smaller, and in an alloy it also counts how the atoms share the space.", "Our own script averages the atoms' charges, and gives any maximum of the density on a bond between two like atoms of a non-metal or metalloid to those atoms.", "Electrons between the atoms, as in an electride, count as an atom's unless the density has a maximum there.", "The values leave out spin–orbit coupling."], "structure": {"cell": {"a": 4.095, "c": 5.567}, "sites": [["Pd", "2g", 0, 0, 0.2537], ["In", "1c", "1/3", "2/3", 0], ["Sb", "1f", "2/3", "1/3", 0.5]], "relaxed_in": "r²SCAN", "starting_structure": "a calculated one, made by putting other elements into a structure from the Materials Project or the Crystallography Open Database and relaxing it with the learned potential PET-OMat"}, "values": {"mean_charges_e": {"Pd": -0.54, "In": 0.69, "Sb": 0.39}, "mean_basin_volumes_Å3": {"Pd": 19.5, "In": 19.1, "Sb": 22.8}}, "ground_state": {"method": "r²SCAN", "program": "our DFT code", "energy_above_hull_meV_per_atom": 32, "magnetic_order": "none"}, "notes_on_the_results": {"notes": ["The remaining notes are on the crystal's structure and ground state.", "Another structure of this formula, one from Alexandria in space group P2_1/c, lies 26 meV per atom below the crystal."]}, "run_times": {"this_property": ["Our DFT code, r²SCAN single point with Bader charges (4 atoms, 3,072 k-points): 20 s on 4 vCPUs (AMD EPYC)."]}}